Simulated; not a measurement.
{"defect": "a vacancy of O", "place": "2.7 Å into the amorphous SiO₂ from interface 1, Si(001) under nitrided SiO₂", "stack": "nitrided SiO₂ on Si(001)", "series": ["the O vacancy in a stack of nitrided SiO₂ on Si(001), by its depth at interface 1, Si(001) under nitrided SiO₂"], "model": "The clean cell has 262 atoms and is 12.2 × 12.2 Å in the plane. It repeats 18 Å of Si and 12 Å of amorphous SiO₂, with no vacuum. In the plane the Si has r²SCAN's lattice constant (a = 5.444 Å). The film is one small, fully bonded network of about 2.3 g/cm³, which stands in for the glass. It has six N atoms near interface 1 and three near interface 2, but its band edges and permittivity are taken as the pure oxide's. The channel's atoms with one, two and three bonds to O or N number 4, 4 and 2 at interface 1, and 4, 6 and 1 at interface 2. The cell is one of 48 networks that were annealed by switching bonds under a model of springs, with five H atoms on chosen sorts of site. The learned potential PET-MAD relaxed the lowest, and r²SCAN chose among eight for a low energy, a clean gap, a small field in the channel and a usual density. The cell was aged until 47 anneals and pushes with PET-MAD proposed nothing that r²SCAN put 0.01 eV lower. r²SCAN then relaxed its atoms and its period. A real interface has many local structures, and this is only one.", "method": "Plane-wave PAW DFT in our DFT code, with waves that fade out about a cutoff of 510 eV and end at 561, the one k-point (¼, ¼, ¼) and 0.01 eV of Gaussian smearing. The meta-GGA r²SCAN and the screened hybrid HSE06 each relaxed all the atoms, at a fixed lattice. The learned potential PET-MAD, which knows no charge, relaxed 48 starts near this site and proposed 13 forms. Rough neutral single points, and then the relaxed states' orbitals, suggested which charges could be stable with the Fermi level between about -1.6 and 2.7 eV on HSE06's scale below. No charge past ±4 was tried, nor past ±2 in a cell that differs from the clean one only by an O atom or an added H. r²SCAN relaxed the likeliest forms, and some that were built by rule, with the charge +2, +1 or 0. In each charge that it held, it also relaxed any new form among the lowest two that another learned potential found from those forms and 32 or more distortions. That search had two rounds, whose starts and forms are counted together, repeats included. The second had more and other distortions, and handed up to twice as many forms to r²SCAN. HSE06 relaxed the lowest of them and further starts, with the charge +2, +1 or 0. Each charge's lowest state was then solved again, in every functional, with a free spin and a search for lower electronic states. A charge counts only if it stays at the defect. Its periodic images are removed by this study's own solution of Komsa and Pasquarello's model, with a Gaussian charge and a fitted dipole between layers of calculated permittivity, lined up at the far atoms. As a check, HSE06 relaxed each state again in a cell of twice the area, without that search. A layer's band edges are calculated apart, in the same functional on a k-mesh, and lined up by the potential at its inner atoms. They are the bulk material's, and lack a thin layer's confinement, though a monolayer's are those of the lone sheet. A crystal's have r²SCAN's shift from spin–orbit coupling, which nothing else has, and a glass's lie in the tails of its bands. No energy has vibrations or temperature.", "known_errors": "Against 10 measured levels of dangling bonds at Si and SiC under SiO₂, HSE06 was 0.58 eV off on average (28% of the gap). That failed our check, as it did no better between like cases than predicting no change. On Si its +1/0 levels were on average 0.31 eV too low (28%), and its 0/−1 levels 0.13 eV too high (12%). On SiC those of a C adatom over a second-layer C, which may not be the measured centre, were 2.01 eV too high (62%). Against 46 measured levels of main-group defects in bulk crystals, placed in the middle of such stacks' channels, HSE06 gave a value for 43, and was 0.13 eV off on average (7% of the gap). That missed our marks, but beat predicting no change between like cases. Against 24 measured levels of transition metals placed likewise, HSE06 was 0.18 eV off on average (13% of the gap). That passed our check. Against 9 measured levels in insulators, which are less surely assigned, HSE06 gave a value for 7, and was 0.54 eV off on average (8% of the insulator's calculated gap), mostly too low. That missed our marks, but beat predicting no change between like cases. Against 36 measured valence offsets at insulators, HSE06 was 0.73 eV off on average (36% of their size), mostly too low. That missed our marks, but beat predicting no change between like cases. HSE06's isotropic hyperfine couplings were a median of 22% from 9 measured ones. That missed our marks, but beat predicting no change between like cases. A 4×4 k-mesh moved r²SCAN's formation energies of seven defects by up to 0.03 eV (about 1%) in a stack on Si that is 12 Å wide, and a Si vacancy's by 0.18 eV (about 5%) in one of 11 Å. The search for forms had one round unless the method says two, and it can miss a lower one, above all in a glass. After one round, a harder search put some charge over 0.1 eV lower in r²SCAN in 18 of 70 random defects, by 0.55 eV on average (19% of those formation energies) and up to 1.3. After two, a third round did so in 8 of 50 others, by 0.47 eV on average (23% of those formation energies) and up to 1.0. A state with fewer than two unpaired electrons had our DFT code's light search for lower electronic states, and its standard one lowered none of 180 such states. In 139 defects, VASP's r²SCAN levels on the same structures differed by 0.02 eV on average (0.8% of the first layer's HSE06 gap).", "notes": ["The defect may have further levels in its own layer's wider gap, since a charge whose orbital lies in the bands of Si can't be kept on it here.", "At a level outside the gap of Si, one of the two charges would in time give its carrier to those bands. It stays at the defect here, since this thin cell's gap is wider or its own atoms hold it."], "conventions": "Edges, levels and orbitals count from each functional's own valence edge of Si, where that layer comes nearest to the defect. A formation energy has the Fermi level there, and exchanges atoms with O₂ molecules. Atoms keep their numbers in the clean stack. The near atoms' places count from the defect's centre, with z across the layers. Each is at its periodic image nearest that, so a bond may cross the cell's edge. An IAO charge is an atom's charge in our DFT code's intrinsic atomic orbitals. A distortion includes any shift of whole layers against each other, which so small a cell can exaggerate.", "the_site_in_the_clean_stack_in_HSE06": {"atoms": [{"atom": "O214", "bonds_angstrom": ["Si 1.624", "Si 1.638"], "bond_angles_degrees": [120.2], "iao_charge": -0.92}], "distances_between_its_neighbours_angstrom": [2.83]}, "band_edges_eV": {"HSE06": {"Si": {"valence": 0.0, "conduction": 1.13}, "amorphous SiO₂": {"valence": -3.8, "conduction": 3.67}}, "HISS": {"Si": {"valence": 0.0, "conduction": 1.41}, "amorphous SiO₂": {"valence": -4.3, "conduction": 4.25}}, "TASK": {"Si": {"valence": 0.0, "conduction": 1.0}, "amorphous SiO₂": {"valence": -3.6, "conduction": 4.89}}, "r²SCAN": {"Si": {"valence": 0.0, "conduction": 0.76}, "amorphous SiO₂": {"valence": -3.21, "conduction": 3.15}}, "G₀W₀ from HSE06, in the bulk crystal, on HSE06's scale, with no like correction to the defect's levels": {"known_error": "G₀W₀'s edges aren't shown to be better than the hybrids'. It has no vertex terms or vibrations, its gap of Si is 1.41 eV, or 26% over the 1.12 measured at room temperature, and a start from r²SCAN made seven crystals' gaps 6 to 15% narrower.", "Si": {"valence": -0.55, "conduction": 0.86}}}, "lowest held charges as the Fermi level rises through the gap of Si": {"HSE06": ["0"], "HISS": ["0"], "TASK": ["0"], "r²SCAN": ["0"]}, "charge_transition_levels": [{"charges": "+2/+1", "eV": {"HSE06": -1.21, "HISS": -1.09, "TASK": -1.49, "r²SCAN": -1.36}, "against Si": {"under the valence edge": ["HSE06", "HISS", "TASK", "r²SCAN"]}, "in_HSE06": {"both_charges_can_be_the_lowest": false, "mass_weighted_distortion_angstrom_root_u": 11.3, "note": "The two charges differ in their bonds, so the distortion and any relaxation energy include that rebonding, which may have a barrier.", "from the edges of Si, eV": {"over_valence": -1.21, "under_conduction": 2.34}, "from the edges of amorphous SiO₂, eV": {"over_valence": 2.59, "under_conduction": 4.89}, "at the fixed atoms of charge +2": {"vertical_level_eV": 0.24, "relaxation_energy_eV": 1.45}, "eV in a cell of twice the area": -1.26}}, {"charges": "+2/0", "eV": {"HSE06": -1.4, "HISS": -1.3, "TASK": -1.66, "r²SCAN": -1.59}, "against Si": {"under the valence edge": ["HSE06", "HISS", "TASK", "r²SCAN"]}, "in_HSE06": {"both_charges_can_be_the_lowest": true, "mass_weighted_distortion_angstrom_root_u": 7.3, "note": "The two charges differ in their bonds, so the distortion and any relaxation energy include that rebonding, which may have a barrier.", "from the edges of Si, eV": {"over_valence": -1.4, "under_conduction": 2.53}, "from the edges of amorphous SiO₂, eV": {"over_valence": 2.4, "under_conduction": 5.07}, "eV in a cell of twice the area": -1.44}}, {"charges": "+1/0", "eV": {"HSE06": -1.59, "HISS": -1.5, "TASK": -1.83, "r²SCAN": -1.83}, "against Si": {"under the valence edge": ["HSE06", "HISS", "TASK", "r²SCAN"]}, "in_HSE06": {"both_charges_can_be_the_lowest": false, "mass_weighted_distortion_angstrom_root_u": 11.9, "note": "The two charges differ in their bonds, so the distortion and any relaxation energy include that rebonding, which may have a barrier.", "from the edges of Si, eV": {"over_valence": -1.59, "under_conduction": 2.72}, "from the edges of amorphous SiO₂, eV": {"over_valence": 2.21, "under_conduction": 5.26}, "at the fixed atoms of charge +1": {"vertical_level_eV": 0.42, "relaxation_energy_eV": 2.01}, "eV in a cell of twice the area": -1.61}}], "U = E(q+1) + E(q−1) − 2E(q), in eV, by q": {"+1": {"HSE06": -0.38, "HISS": -0.4, "TASK": -0.34, "r²SCAN": -0.47}}, "charge_states": [{"charge": "+2", "formation_energy_eV": {"HSE06": 8.0, "HISS": 8.14, "r²SCAN": 8.6}, "in_HSE06": {"net_spin_moment_mu_B": 0, "atoms": [{"atom": "Si157", "bonds_angstrom": {"O228": 1.617, "N138": 1.675, "N142": 1.685}, "bond_angles_degrees": [116.8, 118.2, 120.6], "iao_charge": 1.53, "iao_charge_in_the_clean_stack": 1.66}, {"atom": "Si185", "bonds_angstrom": {"O215": 1.517, "O200": 1.546, "O210": 1.555}, "bond_angles_degrees": [112.6, 120.3, 125.8], "iao_charge": 1.89, "iao_charge_in_the_clean_stack": 1.81}], "distances_across_the_defect_angstrom": {"Si157–Si185": 3.73}, "largest_move_of_a_host_atom_angstrom": {"within 5 Å": 0.59, "beyond": 0.19}, "localised_orbitals": [{"eV": 0.07, "spin": "both", "filling": 0.0, "share_on_the_near_atoms": 0.4, "largest_shares": {"Si157": 0.25, "Si128": 0.08, "Si129": 0.07, "Si112": 0.06}}], "included_correction_for_periodic_images_eV": 0.42, "near_atoms_angstrom": {"O200": [1.36, -0.61, 1.56], "Si185": [1.84, 0.74, 0.98], "Si157": [-0.28, 0.75, -2.08], "O228": [-0.45, 2.03, -1.11], "N142": [1.29, 0.19, -2.33], "O215": [1.19, 2.03, 1.41], "N138": [-1.55, -0.32, -2.31], "O210": [2.77, 0.56, -0.26], "Si160": [2.5, -0.64, -1.43], "Si176": [1.85, -2.15, 1.1], "N140": [2.16, -2.14, -0.6], "O230": [-0.61, -2.86, -1.2], "Si162": [-1.68, -2.03, -2.12], "O199": [0.59, -2.97, 1.62], "Si174": [-0.36, 3.71, -1.05], "Si181": [0.55, 3.53, 1.72], "O206": [-0.38, -1.51, 3.7]}}, "change of HSE06's formation energy in a cell of twice the area, eV": 0.07}, {"charge": "+1", "formation_energy_eV": {"HSE06": 6.78, "HISS": 7.05, "r²SCAN": 7.23}, "in_HSE06": {"net_spin_moment_mu_B": 1, "atoms": [{"atom": "Si157", "bonds_angstrom": {"N138": 1.694, "N142": 1.707, "O228": 1.87}, "bond_angles_degrees": [100.8, 115.7, 121.3], "iao_charge": 1.14, "iao_charge_in_the_clean_stack": 1.66}, {"atom": "Si185", "bonds_angstrom": {"O215": 1.569, "O200": 1.602, "O210": 1.607, "O228": 1.766}, "bond_angles_degrees": [102.8, 103.1, 107.9, 112.8, 115.0, 115.3], "iao_charge": 1.81, "iao_charge_in_the_clean_stack": 1.81}], "distances_across_the_defect_angstrom": {"Si157–Si185": 2.99}, "new_bonds_angstrom": {"Si185–O228": 1.77}, "largest_move_of_a_host_atom_angstrom": {"within 5 Å": 1.57, "beyond": 0.75}, "hirshfeld_spins": {"Si157": 0.4}, "hyperfine_couplings_MHz": [{"atom": "Si157", "isotope": "Si-29", "isotropic": -907.7, "principal_values": [-1003.5, -860.3, -859.3]}, {"atom": "O228", "isotope": "O-17", "isotropic": -64.4, "principal_values": [-77.7, -58.0, -57.5]}, {"atom": "Si128", "isotope": "Si-29", "isotropic": -35.9, "principal_values": [-42.6, -33.5, -31.6]}, {"atom": "Si129", "isotope": "Si-29", "isotropic": -24.5, "principal_values": [-32.8, -22.0, -18.7]}], "localised_orbitals": [{"eV": 0.35, "spin": "down", "filling": 0.0, "share_on_the_near_atoms": 0.44, "largest_shares": {"Si157": 0.31, "Si128": 0.06, "Si129": 0.06}}], "included_correction_for_periodic_images_eV": 0.11, "near_atoms_angstrom": {"O200": [0.57, -0.48, 0.76], "Si185": [1.17, 0.96, 0.37], "O228": [0.03, 1.75, -0.71], "Si157": [-0.29, 0.71, -2.23], "Si176": [1.51, -1.84, 0.89], "O210": [2.55, 0.58, -0.36], "N138": [-1.54, -0.43, -2.27], "O215": [1.3, 1.97, 1.57], "N142": [1.28, 0.1, -2.52], "Si160": [2.47, -0.62, -1.51], "N140": [2.12, -2.15, -0.71], "O230": [-0.68, -3.05, -1.15], "O199": [0.52, -2.9, 1.55], "Si162": [-1.7, -2.14, -2.05], "Si174": [-0.16, 3.55, -0.88], "Si181": [0.69, 3.45, 1.85], "O206": [-0.36, -1.52, 3.71]}}, "change of HSE06's formation energy in a cell of twice the area, eV": 0.02}, {"charge": "0", "formation_energy_eV": {"HSE06": 5.19, "HISS": 5.55, "r²SCAN": 5.41}, "in_HSE06": {"net_spin_moment_mu_B": 0, "atoms": [{"atom": "Si157", "bonds_angstrom": {"O228": 1.649, "N138": 1.745, "N142": 1.757, "Si185": 2.347}, "bond_angles_degrees": [90.8, 95.0, 107.8, 109.3, 113.6, 139.0], "iao_charge": 1.15, "iao_charge_in_the_clean_stack": 1.66}, {"atom": "Si185", "bonds_angstrom": {"O215": 1.58, "O200": 1.601, "O210": 1.643, "Si157": 2.347}, "bond_angles_degrees": [97.3, 101.8, 110.1, 110.5, 112.2, 123.7], "iao_charge": 1.42, "iao_charge_in_the_clean_stack": 1.81}], "distances_across_the_defect_angstrom": {"Si157–Si185": 2.35}, "new_bonds_angstrom": {"Si157–Si185": 2.35}, "largest_move_of_a_host_atom_angstrom": {"within 5 Å": 0.66, "beyond": 0.2}, "included_correction_for_periodic_images_eV": 0.0, "near_atoms_angstrom": {"Si185": [1.08, 0.54, 0.51], "Si157": [-0.17, 0.54, -1.48], "O200": [1.11, -0.69, 1.54], "O215": [0.87, 1.9, 1.3], "O210": [2.57, 0.44, -0.18], "O228": [-0.57, 2.14, -1.39], "N138": [-1.48, -0.34, -2.21], "N142": [1.28, 0.23, -2.42], "Si160": [2.46, -0.6, -1.44], "Si176": [1.78, -2.1, 1.09], "N140": [2.12, -2.16, -0.63], "O230": [-0.63, -2.89, -1.17], "Si162": [-1.69, -2.04, -2.08], "O199": [0.66, -3.11, 1.66], "Si181": [0.51, 3.41, 1.64], "Si174": [-0.38, 3.74, -1.15], "O206": [-0.38, -1.56, 3.72]}}, "change of HSE06's formation energy in a cell of twice the area, eV": 0.0, "higher_forms_without_the_electronic_search": {"r²SCAN": [{"eV_higher": 0.24, "net_spin_moment_mu_B": 0, "new_bonds_angstrom": {"Si128–Si157": 2.36, "N142–Si185": 1.73}, "broken_bonds_angstrom": {"Si128–N142": 3.3}}]}}], "to_add_to_HSE06's_formation_energies_eV": {"with O from amorphous SiO₂ that is in equilibrium with the element Si": -4.29}, "agreement_of_the_functionals": {"formation_energies_of_one_sign": "3 of 3"}, "run_times": ["r²SCAN relaxation in our DFT code, 17 runs (261 to 262 atoms): 54 to 711 s each on 16 vCPUs (AMD EPYC, AMD EPYC 9755, Intel Xeon, Intel Xeon 6975P-C).", "search of the defect's forms with the learned potential PET-MAD, 2 runs (261 atoms): 323 to 432 s each on 16 vCPUs (AMD EPYC).", "r²SCAN single point with a search for lower states in our DFT code, 4 runs (261 to 262 atoms): 115 to 762 s each on 16 vCPUs (AMD EPYC, Intel Xeon).", "r²SCAN rough single points on the proposed forms in our DFT code, 4 runs (261 atoms): 47 to 332 s each on 16 vCPUs (AMD EPYC, Intel Xeon).", "relaxations with a learned potential, and not DFT, 6 runs (261 atoms): 8 to 13 s each on one shared H100.", "HSE06 relaxation in our DFT code, 2 runs (262 to 524 atoms): 19 to 30 s each on one H200.", "HSE06 single point with a search for lower states in our DFT code (262 atoms): 33 s on one H200.", "HSE06 relaxation in our DFT code, 3 runs (261 atoms): 410 to 827 s each on 16 vCPUs (AMD EPYC, Intel Xeon).", "HSE06 single point with a search for lower states in our DFT code, 5 runs (261 atoms): 632 to 1,683 s each on 32 vCPUs (AMD EPYC, Intel Xeon).", "HISS single point with a search for lower states in our DFT code, 3 runs (261 atoms): 764 to 1,119 s each on 32 vCPUs (Intel Xeon).", "HISS single point with a search for lower states in our DFT code (262 atoms): 62 s on one H200.", "TASK single point with a search for lower states in our DFT code, 4 runs (261 to 262 atoms): 135 to 632 s each on 16 vCPUs (AMD EPYC, Intel Xeon).", "HSE06 relaxation in our DFT code, 3 runs (523 atoms): 37 to 90 s each on one H100."]}